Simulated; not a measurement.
{"formula": "Sr4Au3Al", "space_group": "Pmm2", "property": "optical response and colour of a metal", "method": {"name": "r²SCAN", "program": "dft", "known_error": "In our tests on 21 metals, its reflectance near 633 nm missed the measured one by 4 percentage points in the median, but by 19 to 28 in copper, TiN and AuAl₂, and in an earlier test by 38 in VN."}, "notes": ["The spectrum is that of independent particles, without local fields or spin–orbit coupling. The free electrons' damping isn't calculated, but taken as 0.1 eV. The transitions between bands are smeared by 0.1 eV, and their lifetimes, which would smooth peaks and dips, are left out.", "A reflectance is a flat surface's at normal incidence, and the colour is that of its mirror reflection in daylight. They and ε are means over polarisations. The film is free-standing and has that mean ε, and the sunlight is AM1.5G. The sphere is far smaller than the wavelength, and a value for a range is a mean over photon energy. The dip is the lowest clear local minimum from 390 to 750 nm, and its place is only rough.", "r²SCAN puts the filled d bands of Au too high, so any transitions from them begin too low, in a true metal by some tenths of an eV.", "The lowest plasmon is taken as the first energy at which ε₁ rises through zero with an ε₂ under 2, or under 5 if that zero is sharp. The strongest peak of energy loss can lie far higher. Over 8 eV ε₁ often grazes zero, so the plasmon can be many eV wide, and another zero could have counted. Its energy hasn't been tested against measurement."], "values": {"unscreened_plasma_energy_of_free_electrons_eV": 3.26, "least_unscreened_plasma_energy_over_polarisations_eV": 2.3, "polarisation_of_plasmon_and_onset": "along b", "lowest_plasmon_eV": 8.19, "interband_onset_eV": null, "reflectance_percent": {"450 nm": 39, "550 nm": 48, "633 nm": 61, "650 nm": 62}, "permittivity_at_633_nm": {"ε1": -5.8, "ε2": 7.1}, "dip_in_reflectance": {"wavelength_nm": 420, "reflectance_percent": 35}, "interband_ε2": {"0.5 eV": 78, "0.75 eV": 41, "1 eV": 26, "1.25 eV": 16, "1.5 eV": 11, "2 eV": 6.5, "3 eV": 5.9, "5 eV": 4.4}, "plasmonic_quality_−ε1/ε2_at_633_nm": 0.83, "colour_CIELAB": {"L*": 75, "a*": 6, "b*": 12, "C*": 13}, "sunlight_absorbed_by_an_opaque_piece_percent": 39, "daylight_through_a_10_nm_film_percent": 53, "width_of_hyperbolic_range_eV": 0.0, "absorption_of_a_small_sphere_in_water_um2_per_um3": {"400 to 700 nm": 39, "700 to 1350 nm": 7.3}, "mean_interband_ε2_from_800_to_2500_nm": 29}, "structure": {"cell": {"a": 4.445, "b": 4.673, "c": 11.723}, "sites": [["Sr", "1a", 0, 0, 0], ["Sr", "1b", 0, 0.5, 0.2937], ["Sr", "1c", 0.5, 0, 0.5066], ["Sr", "1d", 0.5, 0.5, 0.7802], ["Au", "1a", 0, 0, 0.7188], ["Au", "1b", 0, 0.5, 0.5692], ["Au", "1c", 0.5, 0, 0.1987], ["Al", "1d", 0.5, 0.5, 0.0912]], "relaxed_in": "r²SCAN", "starting_structure": "a calculated one from the Alexandria database"}, "ground_state": {"method": "r²SCAN", "program": "dft", "energy_above_hull_meV_per_atom": 39, "magnetic_order": "none"}, "notes_on_the_results": {"notes": ["The free electrons' plasma energy is 3.26 eV (3.4 along a, 3.9 along b and 2.3 along c). The plasmon is given for light polarised along b, where the crystal conducts best. That polarisation's ε₁ first rises through zero at 2.47 eV, but with an ε₂ of 5.0 that is too damped to count as a plasmon. The lowest zero that is sharp, or has little loss, is the plasmon at 8.19 eV.", "Up to 8 eV, the mean ε₂ of the transitions between bands has a local peak of 4.4 at 5.2 eV. For light polarised along b, the ε₂ of the transitions between bands is already over 1 at 0.3 eV, the lowest energy that is looked at, so no onset is given. A clear window, in which it stays under 1 just above the plasmon, is looked for only where the plasmon lies under 5 eV.", "At 633 nm, by axis, ε is −4.0 + 5.1i along a, −6.3 + 4.6i along b and −7.2 + 11i along c. Depending on the polarisation, it reflects 54% along a, 67% along b and 61% along c, a contrast of 13 points.", "Between 0.5 and 5 eV, a small sphere of it in water absorbs with its most prominent peak at 3.80 eV, where its cross-section for each volume is 73 μm² per μm³ and ε is −2.3 + 4.1i for the polarisation that absorbs most. The sphere's plasmon needs ε₁ near −3.5 and a small ε₂.", "From 3.70 eV to 5.95 eV, ε₁ is negative for one polarisation and positive for another, and that is the widest of several such stretches. But to count as hyperbolic it has to be larger in size than ε₂ in both, and no such range is 0.05 eV wide. Within that stretch it comes nearest at 3.90 eV, where ε is 0.94 + 1.9i along a, −1.7 + 4.0i along b and −1.8 + 3.5i along c."]}, "run_times": {"this_property": ["r²SCAN single point with independent-particle optics (8 atoms, 240 k-points, 120-point k-mesh for the optics, 138 bands, k·p interpolation between the k-points): 1.9 min on 4 vCPUs (AMD EPYC)."]}}